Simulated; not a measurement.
{"formula": "CeZnB5O10", "space_group": "P2_1/c", "property": "magnetic ordering temperature, exchange couplings and magnons", "method": {"name": "r²SCAN+U (U = 1 eV on Ce) fit to collinear orders' energies, with a classical Monte Carlo", "program": "The DFT code and UppASD 6.0.2", "known_error": "Our tests had too few crystals with such spins to give its error."}, "notes": ["These values belong to the calculated collinear order, which may well not be the real one, and another order would have others.", "The couplings are from the energies of collinear orders, with the relaxed crystal held. 14 runs were made, in cells of up to 136 atoms. The k-meshes have 8 to 27 points.", "The Curie–Weiss temperature is much rougher than an ordering temperature, and can have the wrong sign where couplings compete.", "With the same couplings, quantum spins S would have mean-field and Curie–Weiss temperatures (S + 1)/S times as large as these classical ones.", "With a U the couplings and magnons may still be too strong. Classical spins order too low, which can hide that in the temperature.", "The remaining notes are on the crystal's structure and ground state.", "In our tests on UO₂, CeO₂ and CeF₃, the gap in r²SCAN+U was about 1 to 3 eV too narrow (against the measured gaps in Chen and Kaltsoyannis, J. Phys. Chem. C 126, 11426, 2022; Lukens et al., Chemical Science, 2023; and Itoh et al., Journal of Luminescence, 2009).", "r²SCAN+U can choose the wrong magnetic order, or give one to a crystal that really has none."], "caution": "The crystal's structure or ground state is in some doubt; see the notes after the results.", "structure": {"cell": {"a": 8.764, "b": 7.61, "c": 12.615, "beta": 131.31}, "sites": [["Ce", "4e", 0.0538, 0.1847, 0.2371], ["Zn", "4e", 0.4872, 0.5874, 0.8779], ["B", "4e", 0.095, 0.6728, 0.6097], ["B", "4e", 0.156, 0.5961, 0.0049], ["B", "4e", 0.2694, 0.0337, 0.0522], ["B", "4e", 0.3543, 0.5821, 0.2661], ["B", "4e", 0.4876, 0.1852, 0.9155], ["O", "4e", 0.0292, 0.7219, 0.9895], ["O", "4e", 0.0851, 0.1073, 0.9151], ["O", "4e", 0.118, 0.5411, 0.8882], ["O", "4e", 0.2125, 0.718, 0.2387], ["O", "4e", 0.23, 0.5237, 0.6443], ["O", "4e", 0.3188, 0.6258, 0.5089], ["O", "4e", 0.3203, 0.5374, 0.1365], ["O", "4e", 0.3259, 0.0818, 0.8122], ["O", "4e", 0.4365, 0.1529, 0.4324], ["O", "4e", 0.4413, 0.1536, 0.1281]], "relaxed_in": "r²SCAN+U (U = 1 eV on Ce)", "starting_structure": "a measured one from the Crystallography Open Database"}, "values": {"curie_temperature_K": null}, "ground_state": {"method": "r²SCAN+U", "program": "dft", "energy_above_hull_meV_per_atom": 0, "magnetic_order": "ferromagnetic", "kind_of_order_is_decided_in_this_method": false}, "notes_on_the_results": {"notes": ["Because of the f moments of Ce, none of the figures below is given as a value.", "They are fitted to E = −Σ J e·e over pairs of unit vectors, so a positive J favours parallel spins. There are 7 couplings, out to 7.6 Å, which take in those of longer bonds. Of the couplings, 1 is too small to tell from none, and taken as none. The fit misses the energies by 0.00 meV per spin, where those energies span 0.12 meV per spin. The spins are Ce 1.0 μB, by the orders' net moments. Spin–orbit coupling is left out, and the functional describes the f moments of Ce badly, so what follows may be far from the truth.", "The chief couplings in meV, each with the first atom's number of such neighbours: Ce–Ce +0.06 (2 at 3.98 Å), 0.00 (1 at 6.09 Å), 0.00 (2 at 6.39 Å), 0.00 (3 at 6.68 Å), 0.00 (2 at 7.61 Å).", "All of one atom's couplings add up to: Ce +0.12 meV.", "In the model this order is stable against every small turn, so no spiral, canting or other order lies lower.", "In a classical Monte Carlo (UppASD) it orders at 0.13 K, against 0.47 K in mean field. The Curie–Weiss temperature is +0.47 K for these classical spins.", "Magnons, by UppASD's linear spin-wave theory without anisotropy: their band is 0.48 meV wide, and the stiffness D of ħω = Dq² is 0.25 meV Å², the geometric mean of three principal values that run from 0.06 to 1.7. That is an exchange stiffness A of 0.00 pJ/m.", "The remaining notes are on the crystal's structure and ground state.", "The magnetic order is undecided, since the lowest states are too close to rank with confidence."]}, "run_times": {"this_property": ["r²SCAN+U single point, 14 runs (spin-polarised): from 1.7 min (68 atoms, 3×3×3 k-mesh) to 5.1 min (136 atoms, 8 k-points) on 16 vCPUs (AMD EPYC), summing to 46 min.", "UppASD, classical Heisenberg Monte Carlo temperature scan with the model's ground state and spin waves (4 spins and 20 couplings per cell, supercells of some thousands of spins): 18 s on 16 vCPUs (Intel Xeon).", "Together these used 12 vCPU-hours."]}}